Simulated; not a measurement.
{"formula": "Ta3VGa2C2", "space_group": "P3m1", "property": "orbital make-up of the electronic states", "method": {"name": "r²SCAN, with Löwdin's projections of the states", "program": "our DFT code", "known_error": "In our tests on 61 crystals, our DFT code and VASP agreed within 0.05 eV on a centre and 1 point on a share nine times in ten, but another choice of orbitals often changes a share by 10 to 60% of itself, and typically moves a centre by 0.1 eV, or by 0.3 for an early metal's d and 0.7 for a metal's p."}, "notes": ["Our DFT code projects the states on free atoms' orbitals, made orthogonal by Löwdin's method, and our own script averages over energy, so counts and shares are approximate.", "A shell's centre is the mean energy of the middle 80% of its filled states, over all its element's atoms, and its marks are the means around their 10% and 90% points. Its count includes its share of the bonds, so a formally empty shell has one too.", "Energies are from the Fermi level, and states are counted down to −17 eV. A shell may have gaps between its marks, so its centre is a mean and needn't be a level. Weight in a distant band can pull a mark far out, and the centre too.", "Densities of states are of both spins, and are converged to about 5%, except beside narrow peaks and in dips. Those at the Fermi level are averaged over about 0.1 eV, so beside a steep edge they take in its tail.", "The rest of the states lies in shells that aren't named, such as most elements' outer s, or in no orbital, as between the atoms. Most metals' empty p shells aren't projected on, so their neighbours' counts and shares take in part of that weight.", "These states are calculated without spin–orbit coupling, which would split Ta 5d."], "caution": "The crystal's structure or ground state is in some doubt; see the notes after the results.", "structure": {"cell": {"a": 3.072, "c": 13.34}, "sites": [["Ta", "1a", 0, 0, 0], ["Ta", "1a", 0, 0, 0.3259], ["Ta", "1b", "1/3", "2/3", 0.5133], ["V", "1b", "1/3", "2/3", 0.8289], ["Ga", "1a", 0, 0, 0.6772], ["Ga", "1b", "1/3", "2/3", 0.1631], ["C", "1c", "2/3", "1/3", 0.4197], ["C", "1c", "2/3", "1/3", 0.9057]], "relaxed_in": "r²SCAN", "starting_structure": "a calculated one from the Open Quantum Materials Database"}, "values": {"filled_shells": {"Ta 5d": {"electrons_per_atom": 3.9, "centre_eV": -3.7, "lower_mark_eV": null, "upper_mark_eV": -0.9}, "V 3d": {"electrons_per_atom": 3.9, "centre_eV": -2.56, "lower_mark_eV": -6.3, "upper_mark_eV": -0.3}, "Ga 4s": {"electrons_per_atom": 1.1, "centre_eV": -6.8, "lower_mark_eV": -9.5, "upper_mark_eV": -3.5}, "Ga 4p": {"electrons_per_atom": 2.2, "centre_eV": -3.5, "lower_mark_eV": -8.0, "upper_mark_eV": -1.5}, "C 2p": {"electrons_per_atom": 3.3, "centre_eV": -5.14, "lower_mark_eV": -7.0, "upper_mark_eV": -3.4}}, "states_at_the_fermi_level_per_eV_per_atom": 0.38, "mean_states_per_eV_per_atom_in_ranges_from_the_fermi_level": {"−1.5 to 0 eV": 0.33, "−0.3 to 0 eV": 0.4, "0 to 0.3 eV": 0.4, "0 to 1.5 eV": 0.58}, "shares_at_the_fermi_level_percent": {"Ta 5d": 52, "V 3d": 33, "Ga 4p": 8, "C 2p": 4, "the rest": 3}, "states_at_the_fermi_level_per_eV_per_atom_of_its_element": {"Ta 5d": 0.53, "V 3d": 1.01, "Ga 4s": 0.006, "Ga 4p": 0.12, "C 2p": 0.058}}, "ground_state": {"method": "r²SCAN", "program": "our DFT code", "energy_above_hull_meV_per_atom": 16, "magnetic_order": "antiferromagnetic", "kind_of_order_is_decided_in_this_method": false}, "notes_on_the_results": {"notes": ["Part of Ta 5d lies far down, among the s bands, which pull its lower mark down to −8.7 eV, so that isn't given as a value.", "Within 1.5 eV of the Fermi level the density of states, per eV and atom and averaged over about 0.1 eV, is highest (0.79) at +1.15 eV. Within 1.5 eV of the Fermi level it is lowest (0.20) at −0.90 eV.", "The remaining notes are on the crystal's structure and ground state.", "The magnetic order is undecided, since the lowest states are too close to rank with confidence. Only some starts reach its moments, and DFT often gives such a metal moments that the real one lacks, so this one's may not be real."]}, "run_times": {"this_property": ["Our DFT code, r²SCAN single point with density of states (32 atoms, 1,008 k-points, 5,733-point k-mesh for the density of states, spin-polarised): 31 min on 32 vCPUs (AMD EPYC)."]}}